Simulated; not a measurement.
{"formula": "Ti4GaSiC2", "space_group": "P-6m2", "property": "relaxed structure and formation energy", "method": {"name": "r²SCAN", "program": "dft", "known_error": "On alloys and other crystals with few anions or none in our tests, it missed measured formation enthalpies by 0.05 eV per atom and volumes by 1.5% on average. Its competing phases and elements may have used any of our builds. Put on one zero, their energies agreed within 0.13 meV per atom in nine of ten, but about one magnetic run in fifty ended in another state."}, "notes": ["A learned potential took the relaxation's first steps, and DFT finished it. No distortion of lower symmetry was looked for, except any that an order of spins or orbitals brings, so the crystal may be unstable against one.", "The hull is built from a list of measured and predicted phases of these elements, in the same method. Most of those were relaxed by a learned potential and then loosely by DFT, which in a few left the potential's cell as it was.", "In our tests the cohesive energies of 22 transition metals missed by 0.4 eV per atom on average, and a compound carries its elements' errors in proportion.", "The states at the Fermi level are averaged over about 0.1 eV.", "A label such as Ti1 counts that element's sites, in the structure's order.", "Our list of phases has no other structure of this formula, so none was compared."], "values": {"formation_energy_eV_per_atom": -0.858, "energy_above_hull_meV_per_atom": 35, "cohesive_energy_eV_per_atom": 6.04, "band_gap_eV": 0.0, "states_at_fermi_level_per_eV_per_atom": 0.33, "unenhanced_sommerfeld_coefficient_mJ_per_K2_per_mol_of_atoms": 0.78, "density_g_per_cm3": 4.92, "volume_Å3_per_atom": 13.23, "magnetic_order": "none", "dimensions_of_bonding": 3, "is_polar": false, "nearest_neighbours_Å": {"Ti–C": 2.1, "Ti–Si": 2.69, "Ti–Ga": 2.81}, "neighbours": {"Ti1": "3 C at 2.12 Å, 3 Si at 2.69 Å and 9 Ti (3 at 2.91 and 6 at 3.06 Å)", "Ti2": "3 C at 2.10 Å, 3 Ga at 2.81 Å and 9 Ti (3 at 2.91 and 6 at 3.06 Å)", "Ga": "6 Ti at 2.81 Å and 6 Ga at 3.06 Å [anticuboctahedron]", "Si": "6 Ti at 2.69 Å", "C": "6 Ti (3 at 2.10 and 3 at 2.12 Å) [CTi₆ octahedron, angles 87 to 94°]"}, "shortest_distances_of_other_pairs_Å": {"Si–Si": 3.06}, "lowest_mixture_of_other_formulas": [{"formula": "Ti3GaC2", "space_group": "P6_3/mmc", "share_of_atoms": 0.75, "formation_energy_eV_per_atom": -0.925, "structure_is_by_analogy": true}, {"formula": "TiSi", "space_group": "Pnma", "share_of_atoms": 0.25, "formation_energy_eV_per_atom": -0.796, "structure_is_from": "the Materials Project"}], "energy_above_that_mixture_meV_per_atom": 35}, "structure": {"cell": {"a": 3.06, "c": 13.047}, "sites": [["Ti", "2g", 0, 0, 0.3449], ["Ti", "2h", "1/3", "2/3", 0.1675], ["Ga", "1a", 0, 0, 0], ["Si", "1d", "1/3", "2/3", 0.5], ["C", "2i", "2/3", "1/3", 0.2544]], "relaxed_in": "r²SCAN", "before_relaxation": {"source": "a calculated one from the Open Quantum Materials Database", "space_group": "P-6m2", "cell": {"a": 3.065, "c": 13.113}, "sites": [["Ti", "2g", 0, 0, 0.3451], ["Ti", "2h", "1/3", "2/3", 0.1678], ["Ga", "1a", 0, 0, 0], ["Si", "1d", "1/3", "2/3", 0.5], ["C", "2i", "2/3", "1/3", 0.2548]]}}, "notes_on_the_results": {"notes": ["Through its 3 C, each Ti shares edges with 3 Ti, and corners with 9 Ti (Ti–C–Ti 92 to 179°). That count leaves out Ga and Si.", "The formation energy is relative to ω-Ti (lower in r²SCAN than its usual form), α-Ga, diamond Si and graphite.", "No lower state came from starting with parallel spins."]}, "run_times": {"relaxation_and_ground_state": ["The learned potential PET-MAD, first guess at the structure, which DFT may not use (8 atoms): 11 s on 4 vCPUs (AMD EPYC).", "r²SCAN single point, 5 runs (8 atoms): from 8 s (432 k-points, light settings) to 15 s (1,024 k-points) on 4 vCPUs (AMD EPYC), summing to 54 s.", "r²SCAN relaxation (8 atoms, 432 k-points, 6 steps): 13 s on 4 vCPUs (AMD EPYC).", "r²SCAN single point with band energies (8 atoms, 507 k-points, bands at 164 k-points): 21 s on 4 vCPUs (AMD EPYC).", "Together these used 6.6 vCPU-minutes."]}}